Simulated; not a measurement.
{"formula": "Na4Tb3ScS8", "space_group": "R-3m", "property": "band gap", "method": {"name": "HSE06, without phonons or spin–orbit coupling", "program": "our DFT code", "known_error": "In our tests on six semiconductors with 4f electrons in the core, HSE06's gap was narrower than the measured one, mostly an edge of absorption, by 0.35 eV on average and by up to 0.6."}, "notes": ["Whether the gap is direct is left open, since the calculated cell is nearly 4 copies of a smaller one, whose bands it folds together.", "Real 4f levels can lie within the gap, and absorb light below it.", "The remaining notes are on the crystal's structure and ground state.", "Tb is calculated as trivalent, with its 4f electrons held in the core, so their moment and levels are left out. Its PAW file is pslibrary's, regenerated with an added f projector that was set by agreement with VASP."], "structure": {"cell": {"a": 7.872, "c": 19.826}, "sites": [["Na", "3a", 0, 0, 0], ["Na", "9e", 0.5, 0, 0], ["Tb", "9d", 0.5, 0, 0.5], ["Sc", "3b", 0, 0, 0.5], ["S", "6c", 0, 0, 0.2438], ["S", "18h", 0.1607, 0.8393, 0.5748]], "relaxed_in": "r²SCAN", "starting_structure": "a calculated one from the Alexandria database"}, "values": {"band_gap_eV": 2.98, "gap_type": null, "least_direct_gap_eV": null}, "ground_state": {"method": "r²SCAN", "program": "our DFT code", "energy_above_hull_meV_per_atom": 11, "band_gap_eV": 2.37, "magnetic_order_without_4f_moments": "none"}, "run_times": {"this_property": ["Our DFT code, HSE06 single point with band energies (16 atoms, 3×3×3 k-mesh, bands at 3 k-points): 3.3 min on 16 vCPUs (Intel Xeon)."]}}